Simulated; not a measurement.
{"formula": "NaPu(HF2)2F2", "space_group": "P2_1/c", "property": "relaxed structure and formation energy", "method": {"name": "r²SCAN", "program": "dft", "known_error": "On compounds of Pa to Cm in our tests, with or without rVV10, it missed over 50 measured formation enthalpies by 0.07 to 0.08 eV per atom and 147 volumes by 2.2% on average."}, "notes": ["The values with spin–orbit coupling rest on a further run, with no atom moved and the spins started along c. All the others leave it out. With Pa to Cm we haven't tested the coupling's effect on the formation energy against measurement, and it can differ much between functionals and between programs.", "The hull is built from a list of measured and predicted phases of these elements, in the same method. Most of those were relaxed by a learned potential and then loosely by DFT, which in a few left the potential's cell as it was.", "In our tests the cohesive energies of Th to Cm missed by up to 1 eV per atom.", "The density takes Pu's mass number as 244.", "The formation energy leaves out zero-point energy, which matters with so much hydrogen.", "A label such as F1 counts that element's sites, in the structure's order.", "The formation energy is relative to bcc Na, distorted δ-Pu (not its usual form, antiferromagnetic in r²SCAN, unlike the real metal), H₂ molecules and F₂ molecules.", "Our list of phases has no other structure of this formula, so none was compared.", "A partly filled 5f shell has several states in r²SCAN, and a calculation can end in one that is up to 0.1 eV per atom above the lowest, with another gap and another ranking of the magnetic orders.", "The moments on plutonium are the spins alone, without the orbital moment, which opposes the spin and is usually as large or larger. The real moments on plutonium, and their order, may be quite different, or they may vanish. With five 5f electrons plutonium's real moment is about 1 μB at most, and with six it is zero, so a larger spin here doesn't mean a larger real moment.", "Plutonium has no stable isotope, so this crystal is radioactive.", "Its gap is called direct or indirect in the zone of the magnetic cell, which is twice as large as the crystal's primitive cell and folds its bands. r²SCAN puts the filled 5f levels of plutonium too high and the empty ones too low, so the real gap may be much wider than r²SCAN's, as it was by 1.5 to 2 eV in our tests of three dioxides.", "With spin–orbit coupling a gap in r²SCAN is usually too narrow, so it needn't be nearer the real one than the gap without.", "r²SCAN can choose the wrong magnetic order, or give one to a crystal that really has none."], "caution": "Some of these results are doubtful; see the notes after them.", "values": {"formation_energy_eV_per_atom": -2.903, "energy_above_hull_meV_per_atom": 70, "cohesive_energy_eV_per_atom": 4.33, "band_gap_eV": 1.11, "gap_is_direct": true, "least_direct_gap_eV": 1.11, "density_g_per_cm3": 4.97, "volume_Å3_per_atom": 12.81, "magnetic_order": "antiferromagnetic", "kind_of_order_is_decided_in_this_method": true, "net_moment_μB_per_formula_unit": 0.0, "formation_energy_with_spin_orbit_eV_per_atom": -2.886, "band_gap_with_spin_orbit_eV": 0.9, "dimensions_of_bonding": 3, "is_polar": false, "nearest_neighbours_Å": {"H–F": 1.12, "Na–F": 2.29, "Pu–F": 2.32}, "neighbours": {"Na": "8 F at 2.29 to 2.62 Å", "Pu": "8 F at 2.32 to 2.48 Å [PuF₈ cube]", "H": "2 F at 1.12 and 1.15 Å (168° apart)", "F1": "1 Na at 2.29 Å and 2 Pu at 2.32 and 2.43 Å", "F2": "1 H at 1.15 Å, 1 Pu at 2.37 Å and 1 Na at 2.47 Å", "F3": "1 H at 1.12 Å, 2 Na at 2.33 and 2.62 Å and 1 Pu at 2.48 Å"}, "shortest_distances_of_other_pairs_Å": {"Na–Pu": 3.96, "Na–Na": 3.98, "Pu–Pu": 3.98}, "lowest_mixture_of_other_formulas": [{"formula": "NaH2F3", "space_group": "Pnma", "share_of_atoms": 0.6, "formation_energy_eV_per_atom": -2.158, "structure_is_from": "OQMD"}, {"formula": "PuF3", "space_group": "P6_3cm", "share_of_atoms": 0.4, "formation_energy_eV_per_atom": -4.194, "structure_is_by_analogy": true}], "energy_above_that_mixture_meV_per_atom": 70}, "structure": {"cell": {"a": 3.978, "b": 6.844, "c": 9.886, "beta": 107.91}, "sites": [["Na", "2a", 0, 0, 0], ["Pu", "2d", 0.5, 0, 0.5], ["H", "4e", 0.4749, 0.0984, 0.816], ["F", "4e", 0.0248, 0.1742, 0.5533], ["F", "4e", 0.3792, 0.5154, 0.7503], ["F", "4e", 0.3779, 0.1652, 0.9002]], "relaxed_in": "r²SCAN", "before_relaxation": {"source": "a calculated one from the Alexandria database", "space_group": "P2_1/c", "cell": {"a": 3.973, "b": 6.907, "c": 10.133, "beta": 106.07}, "sites": [["Na", "2a", 0, 0, 0], ["Pu", "2d", 0.5, 0, 0.5], ["H", "4e", 0.487, 0.1012, 0.813], ["F", "4e", 0.0257, 0.1722, 0.5544], ["F", "4e", 0.375, 0.5215, 0.7554], ["F", "4e", 0.3938, 0.1669, 0.9016]]}}, "notes_on_the_results": {"notes": ["DFT reaches this structure both by itself and after a learned potential has taken the relaxation's first steps. No distortion of lower symmetry was looked for, except any that an order of spins or orbitals brings, so the crystal may be unstable against one.", "The lowest orders that were compared lie within 1 meV per magnetic atom of each other, so in this method the crystal would order only below about 10 K, if at all, unless other pairs of spins couple more strongly.", "Through its 8 F, Na shares edges with 2 Na and 4 Pu, and corners with 2 Pu. Through its 8 F, Pu shares edges with 4 Na and 2 Pu, and corners with 2 Na.", "Its band edges weren't searched for again with spin–orbit coupling, so its gap with that may be too wide."]}, "run_times": {"relaxation_and_ground_state": ["The learned potential PET-OMat, first guess at the structure, which DFT may not use (20 atoms): 13 s on 4 vCPUs (AMD EPYC).", "r²SCAN single point, 7 runs (20 atoms, spin-polarised): from 42 s (30 k-points, light settings) to 4.6 min (36 k-points) on 4 vCPUs (Intel Xeon), summing to 10 min.", "r²SCAN single point, 10 runs (spin-polarised): from 26 s (20 atoms, 30 k-points, light settings) to 95 s (20 atoms, 192 k-points) on 16 vCPUs (Intel Xeon), summing to 8.6 min.", "r²SCAN relaxation, 3 runs (20 atoms, spin-polarised): from 40 s (36 k-points, 6 steps) to 7.7 min (72 k-points, 18 steps) on 16 vCPUs, summing to 9.1 min.", "r²SCAN single point with band energies, 3 runs (40 atoms, spin-polarised): from 34 s (18 k-points, bands at 12 k-points) to 1.8 min (72 k-points, bands at 56 k-points) on 16 vCPUs, summing to 3.7 min.", "r²SCAN+SOC single point with band energies (40 atoms, 18 k-points, bands at 12 k-points): 9.9 min on 16 vCPUs (Intel Xeon).", "Together these used 9.0 vCPU-hours."]}}